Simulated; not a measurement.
{"formula": "BaMn2Ge2", "space_group": "I4/mmm", "property": "relaxed structure and formation energy", "method": {"name": "r²SCAN", "program": "dft", "known_error": "On magnetic metals in our tests, it missed measured formation enthalpies by 0.08 eV per atom and volumes by 2% on average. Its competing phases and elements may have used one too. Put on one zero, their energies agreed within 0.13 meV per atom in nine of ten, but about one magnetic run in fifty ended in another state."}, "notes": ["A learned potential took the relaxation's first steps, and DFT finished it. No distortion of lower symmetry was looked for, except any that an order of spins or orbitals brings, so the crystal may be unstable against one.", "The hull is built from a list of measured and predicted phases of these elements, in the same method. Most of those were relaxed by a learned potential and then loosely by DFT, which in a few left the potential's cell as it was.", "In our tests the cohesive energies of 22 transition metals missed by 0.4 eV per atom on average, and a compound carries its elements' errors in proportion.", "The formation energy is relative to bcc Ba, antiferromagnetic δ-Mn (lower in r²SCAN than its usual form) and diamond Ge.", "Our list of phases has no other structure of this formula, so none was compared.", "r²SCAN can give a metal moments that are too large, or that the real one lacks, and can choose the wrong order.", "r²SCAN's large moments on Mn made several metals' volumes over 5% too large in our tests."], "caution": "Some of these results are doubtful; see the notes after them.", "structure": {"cell": {"a": 4.472, "c": 10.969}, "sites": [["Ba", "2a", 0, 0, 0], ["Mn", "4d", 0, 0.5, 0.25], ["Ge", "4e", 0, 0, 0.3729]], "relaxed_in": "r²SCAN", "before_relaxation": {"source": "a calculated one from the Materials Project", "space_group": "I4/mmm", "cell": {"a": 4.288, "c": 12.188}, "sites": [["Ba", "2a", 0, 0, 0], ["Mn", "4d", 0, 0.5, 0.25], ["Ge", "4e", 0, 0, 0.3519]]}}, "values": {"formation_energy_eV_per_atom": -0.492, "energy_above_hull_meV_per_atom": 0, "cohesive_energy_eV_per_atom": 3.74, "band_gap_eV": 0.0, "states_at_fermi_level_per_eV_per_atom": 0.18, "unenhanced_sommerfeld_coefficient_mJ_per_K2_per_mol_of_atoms": 0.42, "density_g_per_cm3": 5.94, "volume_Å3_per_atom": 21.94, "magnetic_order": "antiferromagnetic", "kind_of_order_is_decided_in_this_method": true, "net_moment_μB_per_formula_unit": 0.0, "dimensions_of_bonding": 3, "is_polar": false, "nearest_neighbours_Å": {"Mn–Ge": 2.61, "Ba–Ge": 3.46}, "neighbours": {"Ba": "8 Ge at 3.46 Å and 8 Mn at 3.54 Å [2 more Ge at 4.09 Å]", "Mn": "4 Ge at 2.61 Å, 4 Mn at 3.16 Å and 4 Ba at 3.54 Å", "Ge": "4 Mn at 2.61 Å, 1 Ge at 2.79 Å and 4 Ba at 3.46 Å [1 more Ba at 4.09 Å]"}, "lowest_mixture_of_other_formulas": [{"formula": "Ba2Mn5Ge4", "space_group": "C2/m", "share_of_atoms": 0.88, "formation_energy_eV_per_atom": -0.398, "structure_is_by_analogy": true}, {"formula": "BaGe2", "space_group": "Pnma", "share_of_atoms": 0.12, "formation_energy_eV_per_atom": -0.631, "structure_is_from": "the Materials Project"}], "energy_above_that_mixture_meV_per_atom": -66}, "notes_on_the_results": {"notes": ["The states at the Fermi level are averaged over about 0.1 eV. Its bands overlap so little that this average may be what gives it most of them, so they and the Sommerfeld coefficient are only rough.", "It has no gap, as the valence and conduction bands overlap, by at least 0.16 eV."]}, "run_times": {"relaxation_and_ground_state": ["r²SCAN single point, 24 runs (spin-polarised): from 8 s (5 atoms, 100 k-points) to 21 s (5 atoms, 864 k-points) on 4 vCPUs (AMD EPYC), summing to 4.8 min.", "r²SCAN single point, 2 runs (10 atoms, 288 k-points, spin-polarised, light settings): 8 to 10 s each on 16 vCPUs (AMD EPYC).", "r²SCAN relaxation, 6 runs (spin-polarised): from 5 s (5 atoms, 400 k-points, 2 steps) to 14 s (10 atoms, 180 k-points, 6 steps) on 16 vCPUs (AMD EPYC), summing to 55 s.", "r²SCAN single point with band energies, 2 runs (5 atoms, 864 k-points, spin-polarised): 17 s (bands at 184 k-points) and 25 s (bands at 556 k-points) on 16 vCPUs (AMD EPYC).", "r²SCAN single point with band energies (5 atoms, 864 k-points, bands at 6 k-points, spin-polarised): 22 s on 4 vCPUs (AMD EPYC).", "Together these used 51 vCPU-minutes."]}}